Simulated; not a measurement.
{"formula": "Ru2MnAl", "space_group": "P4/mmm", "property": "Mössbauer parameters", "of": {"nucleus": "99Ru"}, "method": {"name": "r²SCAN", "program": "dft", "known_error": "In our tests its isomer shifts missed 11 measured ones by 0.06 mm/s on average, of a range of 1.9."}, "notes": ["The parameters are for atoms at rest. Velocities are for the γ ray of 89.4 keV. The coupling is eQVzz, for the excited level's tabulated quadrupole moment Q of +231 mb (Stone, IAEA, INDC(NDS)-0833, 2021).", "The hyperfine field rests on the calculated magnetic order, leaves out its orbital and dipolar parts, which can be as large, and isn't given as a value. In our tests on two oxides, with parallel spins, it was 0.9 and 2.9 times the measured one.", "The isomer shift is against Ru metal, from the density at the nucleus by a straight line that is fitted to the measured shifts of 11 sites. Four of those are complex ions, which we calculated in salts of our own choice. We haven't compared this nucleus's calculated couplings with measured ones.", "The gradients are those of the magnetic state, whose order, uneven filling of the orbitals or slight distortion can give a site a gradient or an asymmetry that the structure's symmetry forbids.", "A range runs over a site's atoms, which the magnetic state makes differ.", "The remaining notes are on the crystal's structure and ground state.", "r²SCAN can give a metal moments that are too large, or that the real one lacks, and can choose the wrong order."], "caution": "Some of these results are doubtful; see the notes after them.", "values": {"sites": {"Ru": {"isomer_shift_mm_per_s": -0.22, "quadrupole_coupling_mm_per_s": {"from": 0.05, "to": 0.13}, "Vzz_1e21_V_per_m2": {"from": 0.68, "to": 1.66}, "asymmetry": {"from": 0.09, "to": 0.54}, "Vzz_axis": "at right angles to c", "contact_hyperfine_field_T": null}}}, "structure": {"cell": {"a": 2.968, "c": 5.996}, "sites": [["Ru", "2g", 0, 0, 0.2478], ["Mn", "1c", 0.5, 0.5, 0], ["Al", "1d", 0.5, 0.5, 0.5]], "relaxed_in": "r²SCAN", "starting_structure": "a calculated one from the Open Quantum Materials Database"}, "ground_state": {"method": "r²SCAN", "program": "dft", "energy_above_hull_meV_per_atom": 35, "magnetic_order": "antiferromagnetic"}, "notes_on_the_results": {"notes": ["At Ru, a coarser mesh of k-points changes the quadrupole coupling by 0.01 mm/s.", "At Ru the calculation gives a contact hyperfine field of size 0.0 to 14.3 T.", "By Löwdin's projections, Ru's d orbitals hold 7.51 electrons, and dxy + dx²−y² − (dxz + dyz)/2 − dz² is +0.05, with z along the axis of Vzz. These counts move charge from anions to cations, so they compare only between sites with like neighbours, and to about 0.03 electron. A positive imbalance makes Vzz more positive, but uneven p orbitals, which aren't counted, often outweigh it.", "The remaining notes are on the crystal's structure and ground state.", "The crystal lies 35 meV per atom above another structure of this formula, one from the Materials Project in space group Fm-3m.", "In its magnetic order, a distortion shifts atoms by up to 0.02 Å, which is averaged out in the structure that is given."]}, "run_times": {"this_property": ["r²SCAN single point with electric field gradients, 2 runs (16 atoms, spin-polarised): 44 s (396 k-points) and 74 s (896 k-points) on 16 vCPUs (Intel Xeon).", "r²SCAN single point (16 atoms, 1,024 k-points, spin-polarised): 62 s on 16 vCPUs (Intel Xeon).", "Together these used 48 vCPU-minutes."]}}